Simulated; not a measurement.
{"formula": "Sr", "space_group": "Fm-3m", "property": "a calculation that gave no result", "of": {"calculation": "magnetocrystalline anisotropy", "settings": {"functional": "r2SCAN", "self-consistent": false}}, "method": {"name": "magnetocrystalline anisotropy, for the crystal as relaxed in r²SCAN", "program": "dft"}, "caution": "The crystal's structure or ground state is in some doubt; see the notes after the results.", "structure": {"cell": {"a": 6.116}, "sites": [["Sr", "4a", 0, 0, 0]], "relaxed_in": "r²SCAN", "starting_structure": "a measured one from the Crystallography Open Database"}, "ground_state": {"method": "r²SCAN", "program": "dft", "energy_above_hull_meV_per_atom": 0, "magnetic_order": "ferromagnetic", "kind_of_order_is_decided_in_this_method": false}, "notes_on_the_results": {"notes": ["No orbital moments are given, since the spins' response to spin–orbit coupling could not be solved. By its cubic symmetry the crystal has no anisotropy of second order.", "The remaining notes are on the crystal's structure and ground state.", "DFT often gives a metal weak moments that the real one lacks, so this one's may not be real."]}, "run_times": {"this_calculation": ["r²SCAN single point with force-theorem magnetic anisotropy, stopped by an error (1 atom, 9×9×9 k-mesh, spin-polarised): 3 s on 16 vCPUs (AMD EPYC)."]}}